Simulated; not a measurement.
{"formula": "CaFeRuP2", "space_group": "I-4m2", "property": "band gap", "method": {"name": "HSE06, without phonons or spin–orbit coupling", "program": "dft", "known_error": "In our tests HSE06 closed several narrow gaps, of up to 0.3 eV, and an optical one of 0.75 eV. A zero can also be false where the real crystal has a lower symmetry."}, "notes": ["The remaining notes are on the crystal's structure and ground state.", "r²SCAN puts the magnetic metals Cr, Fe and Co too low in energy beside many of their compounds, so one that has been made can seem unstable, most of all where that element is among its competing phases."], "values": {"band_gap_eV": 0.0}, "structure": {"cell": {"a": 3.928, "c": 9.942}, "sites": [["Ca", "2a", 0, 0, 0], ["Fe", "2c", 0, 0.5, 0.25], ["Ru", "2d", 0, 0.5, 0.75], ["P", "4e", 0, 0, 0.3623]], "relaxed_in": "r²SCAN", "starting_structure": "a calculated one from the Open Quantum Materials Database"}, "ground_state": {"method": "r²SCAN", "program": "dft", "energy_above_hull_meV_per_atom": 52, "band_gap_eV": 0.0, "magnetic_order": "none"}, "run_times": {"this_property": ["HSE06 single point with band energies (5 atoms, 243 k-points, bands at 7 k-points): 16 s on 16 vCPUs (AMD EPYC)."]}}